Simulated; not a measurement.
{"material": "amorphous Si₃₆H₃₅N₂₉ at 2.274 g/cm³", "nominal_atomic_percent": {"H": 35.0, "N": 29.0, "Si": 36.0}, "how_its_cells_were_made": "Learned potentials (NEPs) cooled 6 melts of about 131 atoms (starting temperature 3300 to 3600 K) at 7.1 to 30 K/ps, at the stated density. Of several coolings of each, the amorphous one of lowest energy was annealed by the learned potential PET-MAD. The amorphous ones were 6 from the NEP fitted to PBEsol. VASP, in r²SCAN+rVV10 without spin, then relaxed each glass's atoms at 0 K. Springs hindered gas molecules from forming while it was hot. The density is an input. So fast a quench leaves far more dangling bonds than a real film has, and the composition may really crystallise or unmix.", "cell": "Number 4 of 6. One cell's values scatter about the glass's.", "atoms_in_the_cell": {"H": 46, "N": 38, "Si": 47}, "structure": {"method": "A learned potential's quench, last relaxed in r²SCAN+rVV10 by our DFT code.", "cubic_cell_side_angstrom": 11.151, "positions_angstrom": {"H": [[9.46, 6.76, 5.1], [5.31, 0.28, 4.45], [3.0, 10.65, 4.44], [0.25, 4.43, 6.21], [3.82, 9.64, 8.16], [2.81, 8.16, 4.1], [3.56, 8.66, 1.33], [6.44, 0.1, 6.64], [10.72, 6.38, 6.79], [5.07, 3.16, 3.96], [6.05, 3.35, 11.09], [8.82, 8.44, 6.03], [6.4, 0.03, 0.98], [9.22, 6.47, 10.62], [7.72, 5.81, 5.02], [8.19, 0.92, 2.02], [5.87, 6.33, 8.41], [4.17, 3.74, 7.19], [3.87, 1.22, 6.37], [9.84, 8.52, 0.53], [4.73, 10.67, 0.85], [2.34, 0.79, 9.86], [7.18, 4.8, 2.94], [6.1, 2.01, 5.39], [10.55, 8.67, 10.01], [4.88, 7.54, 4.63], [6.38, 10.7, 9.33], [4.13, 6.13, 7.25], [0.43, 6.81, 10.45], [4.37, 5.01, 9.33], [4.59, 10.05, 10.08], [1.8, 2.96, 1.14], [5.87, 8.59, 8.63], [7.16, 7.91, 4.03], [1.99, 8.6, 9.12], [3.41, 2.44, 3.89], [6.63, 8.2, 6.94], [4.2, 9.84, 5.81], [9.2, 4.49, 6.68], [4.69, 0.46, 8.46], [5.36, 9.44, 3.19], [1.04, 6.57, 8.32], [6.44, 9.44, 5.21], [2.06, 4.9, 7.39], [3.68, 1.75, 1.0], [5.33, 1.22, 10.58]], "N": [[10.42, 4.88, 8.95], [0.87, 6.49, 4.61], [4.15, 7.55, 10.27], [1.1, 3.87, 3.65], [8.39, 6.59, 7.92], [2.39, 8.09, 6.61], [11.11, 8.93, 7.52], [8.5, 9.43, 8.41], [1.61, 2.28, 5.78], [7.33, 4.1, 9.0], [8.17, 6.83, 1.63], [9.82, 5.11, 3.15], [0.55, 9.29, 4.92], [8.35, 4.15, 0.77], [7.99, 0.2, 4.47], [1.41, 1.16, 3.12], [5.52, 7.09, 2.14], [10.95, 4.55, 0.36], [10.25, 10.91, 3.11], [6.42, 5.93, 10.85], [10.29, 2.48, 2.08], [3.3, 4.94, 5.04], [1.88, 10.82, 6.8], [10.58, 11.13, 9.07], [0.18, 0.2, 0.63], [10.05, 2.29, 10.4], [8.21, 1.16, 8.4], [6.61, 8.71, 0.02], [2.74, 5.96, 2.63], [8.56, 10.89, 10.77], [10.18, 2.57, 4.81], [10.13, 0.23, 6.34], [1.51, 3.3, 9.7], [4.08, 5.25, 0.71], [10.71, 2.46, 7.71], [10.31, 8.0, 2.99], [8.08, 9.54, 2.11], [1.44, 9.69, 2.39]], "Si": [[4.97, 1.72, 9.23], [9.14, 8.21, 1.79], [4.73, 5.91, 10.44], [3.17, 9.63, 6.84], [0.02, 9.46, 3.33], [0.29, 10.2, 6.35], [4.88, 4.6, 4.29], [10.57, 3.55, 3.43], [9.75, 5.58, 7.53], [7.28, 2.68, 6.01], [8.56, 10.96, 2.93], [7.03, 2.49, 8.27], [9.87, 0.99, 7.87], [7.01, 5.51, 7.97], [2.8, 8.09, 0.18], [4.46, 5.75, 2.32], [11.13, 0.95, 2.21], [1.44, 4.0, 0.16], [10.5, 5.8, 10.41], [1.32, 7.96, 7.96], [1.96, 2.44, 4.1], [6.47, 10.91, 5.2], [0.1, 2.97, 6.15], [2.47, 1.3, 6.88], [10.12, 0.55, 10.61], [9.09, 1.26, 5.31], [2.45, 5.88, 0.93], [10.39, 6.58, 3.99], [9.82, 3.28, 0.62], [8.37, 5.22, 2.17], [1.98, 5.32, 4.0], [5.32, 8.78, 9.97], [1.58, 10.21, 0.7], [7.09, 4.34, 10.73], [6.67, 7.18, 0.86], [10.18, 9.46, 8.83], [6.75, 4.91, 5.69], [3.4, 4.94, 6.77], [3.55, 0.29, 1.18], [1.69, 7.97, 5.04], [7.83, 10.82, 9.18], [7.38, 10.14, 0.66], [10.97, 3.26, 9.2], [8.07, 8.19, 7.28], [5.77, 8.06, 3.56], [2.48, 10.92, 3.09], [2.62, 2.06, 9.11]]}}, "density": {"method": "It's an input.", "g_per_cm3": 2.27}, "pressure": {"method": "The static pressure at that density, in r²SCAN+rVV10 by our DFT code.", "known_error": "It was within 1.5 GPa of VASP's in 19 films. It depends on the quench, and isn't a prediction of a deposited film's stress.", "gpa": 3.6}, "thermal_conductivity": {"method": "Calculated by the harmonic theory of Allen and Feldman, in r²SCAN+rVV10 without spin, by our plane-wave PAW DFT code. That relaxed the cell's atoms again at its volume, to 0.003 eV/Å, and found its force constants by perturbation theory, at 500 eV and the k-point (¼, ¼, ¼). They were interpolated to 4×4×4 wavevectors, with the long-ranged forces of the Born charges. A mode's diffusivity sums its couplings to the others by the heat flux, and we gave that sum's delta function a Gaussian's standard deviation of 1.7 meV, which is four spacings of the lower half of the modes. The modes have Bose–Einstein statistics, and the structure is frozen at every temperature. Anharmonicity, the long free paths of sound waves, any electrons' heat and a film's interfaces are left out.", "known_error": "It failed its check, and can read far too low. For 17 films of silicon nitride, silicon and carbon at room temperature, it gave a median 0.7 of the measured value, and 0.4 to 1.0 for eight in ten. It told them apart no better than one constant does. Hydrogenated silicon came out at a third of the measured value, and a bulk diamond-like carbon at under a tenth. Three carbon films read 0.8 to 1.5 at room temperature, and 0.4 to 0.9 at 100 K.", "cautions": ["Some of these results are doubtful; see the notes after them."], "at_300_k_w_per_m_k": 0.755, "along_x_y_and_z_at_300_k_w_per_m_k": [0.649, 0.871, 0.746], "by_temperature_w_per_m_k": {"100 K": 0.331, "150 K": 0.481, "200 K": 0.595, "250 K": 0.684, "300 K": 0.755, "400 K": 0.857, "500 K": 0.922, "600 K": 0.965}, "notes_on_the_results": {"cautions": ["In this cell, halving or doubling the Gaussian changes the value at 100 K by 10%."]}}, "dielectric_response": {"method": "Perturbation theory in r²SCAN+rVV10 by our DFT code, on a shifted 2×2×2 mesh, with the ions' part from the harmonic modes at Γ. One soft mode can dominate that part in a cell.", "known_error": "These weren't checked against measurements, and defect levels in a quenched cell's gap can inflate them. In 16 cells the electronic constant was a median 7% above that of a method in VASP, and the static one 11%.", "electronic_dielectric_constant": 4.19, "static_dielectric_constant": 6.72, "mean_born_charges_e": {"H": -0.46, "N": -2.51, "Si": 2.48}}, "run_times": ["r²SCAN+rVV10 relaxation, perturbation theory with a field and Allen–Feldman sums in our DFT code (131 atoms): 923 s on 16 vCPUs (AMD EPYC)."]}